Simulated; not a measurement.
{"what": "Modifying a surface, as before an etch: added H, on bare rutile SnO₂(110)", "coverage": "8 H atoms in the cell, which is 6.2 per nm², or 4/3 for each (1×1) cell of the unreconstructed face", "series": "The coverage changes, through 2, 4, 6, 8, 12 and 18 in the cell.", "method": "Plane-wave PAW DFT in our DFT code, with a smooth cutoff centred on 570 eV, a Γ-centred 2×2 mesh, a dipole correction, and Gaussian smearing of 0.02 eV, extrapolated to zero. Slabs and gases were relaxed in r²SCAN+rVV10. RPBE, rev-vdW-DF2 and HSE06 are single points on the r²SCAN+rVV10 structures and lattice, and of those only rev-vdW-DF2 has dispersion. The cell keeps the untreated lattice, so a modified layer can be strained. Energies have no zero-point, thermal or spin–orbit terms, and none is a barrier. Each slab's energy had a search for lower electronic states, spin-polarised ones included (a lighter one in HSE06). Each gas is the lowest of a few shapes, in each functional's own lowest spin, which needn't be the measured ground state.", "starting_surface": "Sn₄₈O₉₆, over 128.8 Å². The slab was cut from the bulk crystal, with 4 trilayers, of which the lowest 2 are held. Its back is bare and relaxed. Binding on this face changes with the number of layers. On the bare slab, split water is bound about 0.1 eV (6%) more weakly than with five or six.", "search": "Basin hopping with short anneals, on the learned potentials PET-MAD-XS and PET-MAD-S (1.6), which have no spin, tried 8,924 structures, with the added atoms on the surface, in its bonds and beneath it. From the lowest, 200 more were tried on another learned potential. The lowest structures at a lower coverage (repeated at other sites) and at a neighbouring coverage (after a further search) were also tried here, first on a learned potential. The structure shown was missed by this coverage's own search, and found by a further search from a neighbouring coverage's lowest. The surface's own atoms could move, but none was added or lost. A structure didn't count if a molecule had come off (but for a hydride that hydrogen bonds hold), if two like added atoms had bonded, if one lay among the held atoms, or if it stood over 6 Å above the starting top. DFT calculated 24 of them and relaxed 21, with PET-MAD-S choosing the optimiser's steps. The lowest in this cell needn't be the real surface's form, nor one that it can reach.", "known_errors": "This surface's values haven't been checked against measurements. On elemental metals, r²SCAN+rVV10 overbound 14 measured adatoms by a mean 12% of their bonds (0.41 eV), and RPBE erred by 5%. Against nine measured enthalpies of reactions among main-group gases, the bare electronic energies were off by a mean 2% (0.16 eV) in r²SCAN+rVV10, 8% in RPBE, 5% in rev-vdW-DF2 and 2% in HSE06. Against four of tungsten's fluorides, which also lack spin–orbit coupling, r²SCAN+rVV10 overbound by a mean 7% (0.9 eV). Removal energies haven't been checked against measurements, and aren't etch rates. They can jump by several eV between coverages, with how well the hole heals. Of about 1,600 whose remaining atoms another calculation also reached, a fifth were over 10% lower with the rest in its lowest known form. RPBE's removal energies can be far below the others'. In one test each on Si, TiN and HfO₂, relaxing the slabs in RPBE at its own volume raised them by 1, 5 and 19% (up to 0.65 eV), which closed under a fifth of that difference. A second search, twice as hard and from another seed, ended over 0.05 eV a cell above or below the first in 3 of 78 plain overlayers, and in 33 of 76 rebuilt layers. Those 33 differed by a median 3% of the mean reaction energy (0.04 eV), and four by over 10%. On the same structures and one k-point, VASP differed from our DFT code by a mean 0.7% in both 173 reaction energies (0.01 eV) and 100 removal energies (0.03 eV). Lower structures can still have been missed. A rebuilt layer's shift of levels depends on the structure that its search ended in, which all the methods share. In 76 such layers a second search moved it by a mean 22% (0.24 eV) in r²SCAN+rVV10, and by up to 2 eV, with a change of sign. It moved 78 plain overlayers' shifts by a mean 4%, and seven of those by 0.05 to 0.5 eV.", "doubts": ["Some of these results are doubtful; see the notes after them."], "lowest_structure_in_r²SCAN+rVV10": "Back bonds broken in the cell: 7. Added atoms that lie beneath a neighbour, other than H on N, O or a halogen: 0. Atoms other than H, N, O, S and halogens that lie over 1.2 Å from the starting places that they best match: 1 Sn (up to 2.1 Å; 1 lifted by over 1.5 Å, and at most 1.8). New bonds among the surface's own atoms: 3 Sn–O. Formed, and still on the surface: 1 H₂O (1 bonded to an atom of the surface).", "reaction_energies_eV (negative is downhill)": [{"reaction": "1/2 H₂(g) → H(surface)", "mean_from_the_starting_surface": {"r²SCAN+rVV10": -0.7, "RPBE": -0.7, "rev-vdW-DF2": -0.8, "HSE06": -0.75}, "methods_on_its_sign": "they agree", "mean_from_6_to_8_in_the_cell": {"r²SCAN+rVV10": -0.39, "RPBE": -0.49, "rev-vdW-DF2": -0.49, "HSE06": -0.5}}, {"reaction": "H(g) → H(surface)", "mean_from_the_starting_surface": {"r²SCAN+rVV10": -3.04, "RPBE": -2.98, "rev-vdW-DF2": -3.23, "HSE06": -3.01}, "methods_on_its_sign": "they agree"}], "taking_off_an_atom": {"about": "The energy to take one atom of the surface into the gas, alone or with ligands from within 5 Å. PET-MAD-S ranked up to 12 unlike atoms that have enough within that reach, mostly with only their own and the nearest others, and DFT relaxed what the easiest of those left behind. That had no further search, so each value is an upper bound on its reaction's energy in this cell. A lone atom was taken from a modified site. Bonds and moves are net changes, since a like atom can drop into the hole. Only these products were tried.", "from_this_surface": [{"leaves_as": "H₂O(g)", "its_unpaired_electrons_in_r²SCAN+rVV10": 0, "energy_eV": {"r²SCAN+rVV10": 1.22, "RPBE": 0.5, "rev-vdW-DF2": 1.0, "HSE06": 0.89}, "methods_on_the_sign": "they agree", "bonds_cut": {"Sn–O": 1}, "its_ligands": "It had 2 of its 2 ligands already.", "atoms_tried": 12, "largest_move_of_the_rest_Å": 0.39, "doubts": ["Some of these results are doubtful; see the notes after them."], "notes_on_the_results": {"doubts": ["It has little or no gap in r²SCAN+rVV10, and the mesh was chosen for a slab with one.", "In r²SCAN+rVV10, aligned at the held atoms, its highest filled level lies at +0.4 eV from the starting surface's lowest empty one, so electrons have probably gone into the conduction band. The step to the next level is then no true gap, and the energy may depend more than usual on the cell, the mesh and the functional."]}}]}, "the_modified_layer": {"about": "All in r²SCAN+rVV10, as means over each group. For the surface's own atoms, two numbers are the values before and after the modification. Bonds are judged by distance. A back bond joins two of the starting surface's atoms, other than H and terminal groups, and counts as broken once it's 25% longer or another atom has gone into it. ICOHP (more negative for a stronger covalent bond, and not a bond energy) and the bond order ICOBI come from our DFT code's own, still provisional projection, and compare only between bonds of the same elements. Bader's charges are left out where their basins are in doubt. Löwdin's depend on the projection, and show only trends.", "added_atoms": [{"atoms": "8 H, bonded to 1 O", "height_over_those_Å": 0.42, "Bader_charge_e": 0.6, "Löwdin_charge_e": 0.4, "H–O": {"length_Å": 0.973, "ICOHP_eV": -9.17, "ICOBI": 0.78}}], "lowest_and_highest_added_atom_over_the_starting_top_Å": [-2.82, 1.14], "mean_distance_to_the_nearest_like_added_atom_Å": {"H": 2.94}, "the_surface's_atoms": [{"atoms": "5 O, bonded to 1 H of the added atoms", "rise_Å": 0.08, "Bader_charge_e": [-1.24, -1.26], "change_of_Löwdin_charge_e": 0.09, "back_bonds_an_atom": {"before": 2.2, "kept": 2.0, "broken": 0.2}, "kept_back_bonds": {"to": "Sn", "length_Å": [2.0, 2.147], "ICOHP_eV": [-5.72, -3.78], "ICOBI": [0.639, 0.409]}}, {"atoms": "1 lifted O, bonded to 1 H of the added atoms", "rise_Å": 1.92, "Bader_charge_e": [-1.27, -1.26], "change_of_Löwdin_charge_e": -0.01, "back_bonds_an_atom": {"before": 3.0, "kept": 0.0, "broken": 3.0, "new": {"Sn": 1.0}}}, {"atoms": "1 O, bonded to 2 H of the added atoms", "rise_Å": 0.77, "Bader_charge_e": [-1.22, -1.22], "change_of_Löwdin_charge_e": 0.18, "back_bonds_an_atom": {"before": 2.0, "kept": 0.0, "broken": 2.0, "new": {"Sn": 1.0}}}], "broken_back_bonds_in_the_cell": 7, "the_cell's_net_and_summed_absolute_moments_μB": {"after": [0.5, 0.5], "note": "No whole number of unpaired electrons gives that net moment for this count of electrons. It comes from partly filled bands on a coarse mesh, and needn't be real."}}, "levels_eV": {"about": "The edges are the highest filled and lowest empty levels on the mesh, from the vacuum over the top face. The whole slab's are often states of its untreated back, so the upper half's take only levels with a third or more of their weight above about the starting slab's middle, and can jump by 1 eV or more as a level crosses that share. They are a thin slab's, which may be surface states, and aren't the bulk's ionisation energy or electron affinity.", "edges": {"r²SCAN+rVV10": {"before": {"whole_slab": [-7.85, -6.41], "upper_half": [-7.85, -6.41]}, "after": "little or no gap, with the Fermi level at -3.84"}, "HSE06": {"before": {"whole_slab": [-8.66, -6.23], "upper_half": [-8.66, -6.23]}, "after": "little or no gap, with the Fermi level at -3.75"}}, "rise_of_the_vacuum_level_over_the_held_atoms'_potential": {"r²SCAN+rVV10": -2.16, "RPBE": -2.05, "rev-vdW-DF2": -2.12, "HSE06": -2.11}}, "other_structures": {"others_that_r²SCAN+rVV10_relaxed_to_within_0.01_to_0.2_eV_a_cell": 3, "some_with_other_sites_or_bonds (which needn't be the next lowest)": [{"r²SCAN+rVV10_energy_above_this_one_eV_a_cell": 0.26, "added_atoms": "8 H bonded to 1 O. Broken bonds of the surface's own: 7. New ones: 2."}, {"r²SCAN+rVV10_energy_above_this_one_eV_a_cell": 1.32, "added_atoms": "5 H bonded to 1 O; 3 H bonded to 1 Sn. Broken bonds of the surface's own: 0."}]}, "structure": {"about": "Relaxed in r²SCAN+rVV10, in Cartesian Å, and without its 78 deepest atoms.", "cell": [[11.709, 0.0, 0.0], [4.018, 10.997, 0.0], [0.0, 0.0, 32.0]], "added": ["H 6.41 8.53 16.02", "H 4.08 5.57 15.82", "H 4.44 7.10 15.78", "H 10.74 6.36 15.56", "H 2.11 2.48 15.46", "H 7.32 6.23 15.40", "H 4.62 10.01 15.30", "H 6.76 1.43 12.07"], "others": ["O 3.69 6.44 15.66", "O 5.63 8.29 15.52", "Sn 6.61 1.76 15.15", "O 10.33 7.08 15.05", "O 7.77 5.49 14.95", "O 2.62 1.84 14.94", "O 4.15 10.78 14.91", "O 5.37 3.56 14.90", "O 9.29 0.72 13.92", "Sn 11.82 8.34 13.78", "O 7.72 2.91 13.75", "O 5.18 1.17 13.70", "O 13.03 6.63 13.68", "O 11.77 2.43 13.67", "O 10.20 4.56 13.65", "O 2.86 4.46 13.65", "O 7.93 7.94 13.59", "O 6.64 10.24 13.58", "Sn 1.36 0.84 13.55", "Sn 12.37 4.54 13.55", "Sn 3.97 2.77 13.54", "O 3.83 8.41 13.53", "Sn 9.16 6.34 13.53", "Sn 6.52 4.59 13.52", "O 5.37 6.27 13.47", "Sn 14.39 10.12 13.46", "Sn 5.95 8.28 13.46", "Sn 8.83 9.99 13.45", "Sn 3.31 6.44 13.41", "Sn 9.71 2.58 13.36", "O 10.52 7.36 12.36", "O 2.63 1.85 12.28", "O 7.87 5.40 12.24", "O 4.04 10.98 12.23", "O 13.10 9.19 12.22", "O 5.27 3.65 12.21", "O 12.40 4.57 11.46", "O 5.91 8.28 11.41", "O 8.58 10.09 11.39", "O 3.31 6.42 11.38", "O 7.17 0.89 11.38", "O 9.76 2.70 11.37", "Sn 10.49 7.34 10.26", "O 9.92 5.35 10.22", "O 8.43 7.48 10.22", "Sn 2.62 1.83 10.22", "Sn 13.11 9.16 10.20", "Sn 7.86 5.49 10.20", "O 12.27 1.98 10.19", "Sn 4.02 11.00 10.19", "O 3.18 3.81 10.19", "Sn 5.23 3.68 10.19", "O 6.08 10.85 10.18", "O 12.53 7.18 10.18", "O 4.68 1.68 10.18", "O 11.04 9.32 10.17", "O 5.81 5.66 10.17", "O 9.65 0.16 10.16", "O 7.29 3.50 10.15", "O 3.46 9.02 10.15", "Sn 7.25 9.16 10.08", "Sn 11.11 3.67 10.08", "Sn 13.70 5.50 10.07", "Sn 4.63 7.34 10.05", "Sn 9.84 10.98 10.02", "Sn 8.48 1.83 9.99"]}, "notes_on_the_results": {"doubts": ["It has little or no gap in r²SCAN+rVV10, and the mesh was chosen for a slab with one.", "In r²SCAN+rVV10, aligned at the held atoms, its highest filled level lies at +0.4 eV from the starting surface's lowest empty one, so electrons have probably gone into the conduction band. The step to the next level is then no true gap, and the energy may depend more than usual on the cell, the mesh and the functional."]}, "run_times": ["r²SCAN+rVV10 relaxation of the starting surface in our DFT code, with other functionals' single points (144 atoms): 1,096 s on 16 vCPUs (AMD EPYC).", "r²SCAN+rVV10 relaxations of a gas in our DFT code, with other functionals' single points, 3 runs (1 to 3 atoms): 29 to 800 s each on 8 vCPUs (AMD EPYC).", "relaxations with the treatment undone, on the learned potential PET-MAD-S (1.6): 54 s on 16 vCPUs (AMD EPYC 9755).", "HSE06 single points in our DFT code, from r²SCAN+rVV10's states (144 atoms): 2,772 s on 32 vCPUs (AMD EPYC 9755).", "basin hopping on the learned potentials PET-MAD-XS and PET-MAD-S (1.6), 3 runs (152 atoms): 3,875 to 6,013 s each on 16 vCPUs (AMD EPYC, Intel Xeon).", "random changes to structures, with no calculation: 15 s on 4 vCPUs (AMD EPYC).", "relaxations with a learned potential, and not DFT, 2 runs (152 atoms): 5 to 31 s each on one shared H100.", "r²SCAN+rVV10 relaxations of a coverage's candidates in our DFT code, with other functionals' single points (152 atoms): 9,949 s on 16 vCPUs (Intel Xeon).", "r²SCAN+rVV10 relaxations of a coverage's candidates in our DFT code, with other functionals' single points (152 atoms): 10,693 s on 32 vCPUs (Intel Xeon 6975P-C).", "r²SCAN+rVV10 relaxations of the surfaces that products leave behind, in our DFT code, with other functionals' single points (149 atoms): 4,509 s on 32 vCPUs (AMD EPYC 9755).", "HSE06 single points in our DFT code, from r²SCAN+rVV10's states (152 atoms): 109 s on one H100."]}